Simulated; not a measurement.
{"subject": "Diffusion of one Sn adatom on bare α-Al₂O₃(0001)", "series": ["Adatoms on bare α-Al₂O₃(0001), in which the adatom changes", "Sn adatoms on bare faces of compounds and semiconductors, in which the substrate changes"], "substrate": "The cell has Al₅₆O₈₄ and one adatom, in 12.58 × 12.58 Å at 120°, and is 22.3 Å high. The slab was cut from the bulk crystal, with 4 Al–O₃–Al layers, of which the lowest is held. Its back is bare. Its lattice constants are r²SCAN+rVV10's. The clean slab was relaxed in each semilocal method, also from one random shake, which found nothing lower by over 0.02 eV.", "method": {"r²SCAN+rVV10": "Plane-wave PAW in the DFT code, with a cutoff of 570 eV (the middle of a smooth one), 2 × 2 k-points centred on Γ, Gaussian smearing of 0.01 eV extrapolated to zero, and a dipole correction. Spin is collinear, with a free moment. Each site and saddle is converged to 0.03 eV/Å on DFT's own forces, and each saddle's DFT curvature along its path is negative or nearly zero, unless a doubt says otherwise. Forces had an SCF tolerance of 1e-6 eV an atom, which is looser than the default. Each energy had the default, and the program's search for lower electronic states.", "rev-vdW-DF2": "Converged in the same way in the same cell, with a cutoff of 510 eV. r²SCAN+rVV10's points didn't give its barriers, so it had a search of its own, from those paths.", "PBEsol": "Converged in the same way in the same cell, with a cutoff of 510 eV. Its points began at r²SCAN+rVV10's, and it had no search of its own for other sites or paths.", "HSE06+D3(BJ)": "Single points on r²SCAN+rVV10's structures, at 510 eV, with the search for lower electronic states. D3 has its published weights, under which its coefficients can jump along a path, so the barriers are HSE06's without it. Only each route's highest saddle was repeated.", "search": "The learned potential PET-MAD-S v1.6.0 and then PET-OMAD-S v1.0.0, corrected to this case's 180 r²SCAN+rVV10 points, proposed the structures. From 11 unlike places it found 3 sites and traced 4 paths between sites. Exchange with the surface's atoms isn't covered. Every energy here is DFT's, but which sites a saddle joins, and the stability of each point in other directions, rest on that corrected potential. One more round let routes stop at minima beneath the surface that lie above the lowest site, and gave no clearly lower route on the corrected potential.", "left_out": "The energies have no zero-point or thermal part, and no spin–orbit coupling. The cell is neutral, and the surface has no defects but those named."}, "known_errors": ["Against 87 measured barriers on flat faces, mostly of metals, r²SCAN+rVV10's median error is 26% (0.08 eV), more often too high than too low, which misses our mark of 20%. Between cases that share an adatom or a substrate and differ by over 0.1 eV, it has the right order in 169 of 186 pairs, with a mean error of 47% of the mean difference. The measurements have errors too, and those of different laboratories sometimes differ severalfold. Only 9 of them aren't on metals (Ge(001), Si(001), TiO2(110), graphene), and there the median error is 31% (0.09 eV), or 26% in PBEsol.", "Against 26 measured adsorption energies of metal atoms, nearly all on metals, r²SCAN+rVV10's median error is 26% (0.53 eV; always guessing the measured median gives 15%), and it binds too strongly in 21. That misses our mark of 10%.", "A harder search from other starts, begun on another potential, was made for 19 random cases of this sort (4 slower ones, on the less symmetric faces above all, had not ended, and may do worse). It changed 1 of 18 barriers by over 0.03 eV (+0.12 eV), and 3 more had a value in only one of the searches. Rearranged structures are only met by chance, and it met one over 0.1 eV below the usual search's lowest in 4 of those cases. In one its lowest site was 0.1 eV (3%) lower.", "Thicker or wider slabs of this sort weren't tried with an adatom."], "meanings": "An adsorption energy is from the clean slab and the free atom, and is negative where the atom binds. A barrier for hopping is the highest saddle on the lowest route that was found from the adatom's lowest site to a copy of it, less that site's energy. A structure counts as rearranged, and not as a site, if an atom of the slab has left its place, or if the adatom lies over 2 Å below where it would touch the slab from above (by covalent radii).", "doubts": ["Some of these results are doubtful; see the notes after them."], "energies_eV": {"barrier for hopping, in the easiest direction": {"r²SCAN+rVV10": 0.373, "rev-vdW-DF2": 0.336, "PBEsol": 0.382, "HSE06": 0.308}, "adsorption energy": {"r²SCAN+rVV10": -1.919, "rev-vdW-DF2": -1.99, "PBEsol": -2.025, "HSE06+D3(BJ)": -1.921}}, "agreement_between_methods": ["The barrier for hopping spans 0.074 eV among these 4 methods, or 21% of their mean size.", "The adsorption energy spans 0.106 eV among these 4 methods, or 5% of their mean size.", "They agree on the sign of each energy that more than one of them gives."], "rates_per_second": {"about": "At 25, 100, 250 and 400 °C, for crossing one copy of that saddle from the site that its barrier counts from, by transition-state theory with no tunnelling or recrossing. Every method takes r²SCAN+rVV10's prefactors, which treat the adatom alone, on a held slab, as a quantum harmonic oscillator. The prefactors haven't been checked against measurements, and an error of 0.1 eV in a barrier changes a rate 49-fold at 25 °C and 5.6-fold at 400 °C.", "hopping, in the easiest direction": {"prefactor": "1.4e12, 1.4e12, 1.4e12, 1.4e12 (from vibrations of 1.3, 2.7 and 4.9 THz at the site, and 2.9 and 4.3 THz across the saddle)", "r²SCAN+rVV10": "6.9e5, 1.3e7, 3.5e8, 2.2e9", "rev-vdW-DF2": "2.9e6, 4.0e7, 8.0e8, 4.2e9", "PBEsol": "4.8e5, 9.6e6, 2.9e8, 1.9e9", "HSE06": "8.6e6, 9.6e7, 1.5e9, 6.8e9", "fastest_over_slowest": "18, 10, 5.2, 3.6"}}, "routes_in_r²SCAN+rVV10": {"barrier for hopping, in the easiest direction": "Routes of this height span the whole plane. On the corrected potential one of them has 5 moves, of 0.5, 0.4, 0.4, 0.5 and 3.1 Å, and advances by (-4.5, 1.6) Å."}, "sites_and_saddles_in_r²SCAN+rVV10": {"lowest site": {"nearest_neighbours_A": "1 O at 2.16, 1 O at 2.75, 1 Al at 2.78, 1 Al at 2.89", "height_over_the_clean_slab's_outermost_atom_A": 1.83, "most_displaced_atom_of_the_slab": "Al, by 0.40 Å", "adatom's_Bader_charge_e": 0.21, "adatom's_Hirshfeld_moment_muB": 0.0, "highest_filled_and_lowest_empty_level_at_the_sampled_k_points_from_the_vacuum_eV": {"r²SCAN+rVV10": [-4.58, -3.13], "HSE06+D3(BJ)": [-4.81, -2.8]}, "atoms_around_the_adatom_A": "Sn 0.00 0.00 0.00; O 0.76 0.09 -2.01; O -1.80 -0.30 -2.06; Al 2.05 1.20 -1.43; Al -1.54 -1.93 -1.51; O -0.87 2.08 -1.94; O -0.01 -2.51 -2.02; Al -0.67 0.63 -3.24; Al 1.14 -1.46 -2.91; O 2.62 -1.84 -1.96; O 1.77 2.79 -1.99; O 3.56 0.59 -1.96; Al -2.45 2.72 -1.98"}, "saddle of the hop": {"energy_over_the_lowest_site_eV": 0.373, "nearest_neighbours_A": "1 O at 2.36, 1 O at 2.48, 1 Al at 2.63, 1 Al at 3.13", "height_over_the_clean_slab's_outermost_atom_A": 1.96, "most_displaced_atom_of_the_slab": "Al, by 0.45 Å", "adatom's_Bader_charge_e": 0.17, "adatom's_Hirshfeld_moment_muB": 0.0, "highest_filled_and_lowest_empty_level_at_the_sampled_k_points_from_the_vacuum_eV": {"r²SCAN+rVV10": [-4.12, -2.8], "HSE06+D3(BJ)": [-4.37, -2.47]}, "adatom's_rough_share_of_the_motion_along_the_path": 0.73, "atoms_around_the_adatom_A": "Sn 0.00 0.00 0.00; O 0.92 -0.89 -1.98; O -0.90 1.00 -2.08; Al 0.41 2.12 -1.51; Al -0.56 -0.49 -3.04; O -1.66 -1.59 -2.12; O 1.89 1.52 -2.19; Al 1.23 -2.59 -1.89; Al 2.15 0.07 -3.28; Al -3.26 -1.04 -1.98; O 3.52 -0.52 -2.09; O -3.51 0.63 -2.09"}, "other site 1": {"energy_over_the_lowest_site_eV": 0.001, "nearest_neighbours_A": "1 O at 2.21, 1 O at 2.48, 1 O at 2.57, 1 Al at 2.82, 1 Al at 3.00, 1 Al at 3.17", "height_over_the_clean_slab's_outermost_atom_A": 1.71, "most_displaced_atom_of_the_slab": "Al, by 0.51 Å", "adatom's_Bader_charge_e": 0.49, "adatom's_Hirshfeld_moment_muB": 0.03, "highest_filled_and_lowest_empty_level_at_the_sampled_k_points_from_the_vacuum_eV": {"r²SCAN+rVV10": [-4.4, -2.82]}, "atoms_around_the_adatom_A": "Sn 0.00 0.00 0.00; O -0.25 1.11 -1.89; O -1.11 -1.28 -1.82; O 1.39 -0.88 -1.97; Al -1.84 1.71 -1.29; Al 2.67 0.14 -1.36; Al 0.01 -0.35 -3.15; O 2.41 1.76 -1.89; Al 0.91 2.22 -2.76; O -3.08 0.67 -1.88; Al -0.93 -2.97 -2.22; Al -2.69 -0.85 -2.68; O 0.66 -3.54 -1.90; Al 1.81 -2.45 -2.73; O 0.50 3.72 -1.84"}}, "in_the_other_searches": {"rev-vdW-DF2": {"lowest site": {"nearest_neighbours_A": "1 O at 2.18, 1 O at 2.75, 1 Al at 2.80, 1 Al at 2.89", "size_of_the_adatom's_moment_muB": 0.0}, "saddle of the easiest hop": {"nearest_neighbours_A": "1 O at 2.39, 1 O at 2.49, 1 Al at 2.64, 1 O at 3.13, 1 Al at 3.16", "size_of_the_adatom's_moment_muB": 0.0}}}, "clean_surface": {"band_edges_on_a_Γ_centred_3x3_mesh_from_the_vacuum_eV": {"r²SCAN+rVV10": [-6.64, -1.28], "HSE06+D3(BJ)": [-7.36, -1.19]}, "the_same_at_the_k_points_of_the_adatom's_runs,_which_can_miss_the_edges": {"r²SCAN+rVV10": [-6.65, -1.28], "HSE06+D3(BJ)": [-7.36, -1.19]}}, "free_atom": {"moment_muB": {"r²SCAN+rVV10": 2.0, "rev-vdW-DF2": 2.0, "PBEsol": 2.0, "HSE06+D3(BJ)": 2.0}, "has_fractional_occupations_in": ["rev-vdW-DF2", "PBEsol"]}, "notes_on_the_results": {"doubts": ["For the saddle of the hop, the program warned in HSE06+D3(BJ) that D3's coefficients switch near this geometry, which affects the adsorption energy."]}, "run_times": ["r²SCAN+rVV10 relaxation of a clean slab (140 atoms): 122 s on 16 vCPUs (AMD EPYC).", "search for sites and paths on the learned potential PET-MAD-S v1.6.0 (141 atoms): 160 s on 16 vCPUs (Intel Xeon).", "r²SCAN+rVV10 single points that steer the search in the DFT code, 12 runs (141 atoms): 159 to 1,951 s each on 16 vCPUs (AMD EPYC, AMD EPYC 9755, Intel Xeon, Intel Xeon 6975P-C).", "search for sites and paths on the learned potential PET-OMAD-S v1.0.0, corrected to the DFT points so far, 15 runs (141 atoms): 156 to 6,904 s each on 16 vCPUs (AMD EPYC, Intel Xeon).", "r²SCAN+rVV10 points that settle a minimum, and its search for lower states, in the DFT code, 3 runs (141 atoms): 851 to 1,118 s each on 16 vCPUs (AMD EPYC).", "r²SCAN+rVV10 points that settle a saddle, and its search for lower states, in the DFT code, 7 runs (141 atoms): 1,880 to 5,924 s each on 16 vCPUs (AMD EPYC, Intel Xeon).", "r²SCAN+rVV10 points that settle a minimum, and its search for lower states, in the DFT code, 2 runs (141 atoms): 51 to 82 s each on one H100.", "r²SCAN+rVV10 points that settle a saddle, and its search for lower states, in the DFT code, 6 runs (141 atoms): 103 to 199 s each on one H100.", "r²SCAN+rVV10 single point of a clean slab, with the search for lower states, in the DFT code (140 atoms): 86 s on 16 vCPUs (AMD EPYC).", "r²SCAN+rVV10 states of a free atom in the DFT code (1 atoms): 113 s on 8 vCPUs (AMD EPYC).", "r²SCAN+rVV10 single point of a clean slab, for its band edges, in the DFT code (140 atoms): 7 s on one H200.", "r²SCAN+rVV10 single points for the adatom's vibrations in the DFT code, 2 runs (141 atoms): 17 to 18 s each on one H100.", "rev-vdW-DF2 relaxation of a clean slab, 2 runs (140 atoms): 38 to 156 s each on 16 vCPUs (AMD EPYC).", "rev-vdW-DF2 single point of a clean slab, with the search for lower states, in the DFT code (140 atoms): 111 s on 16 vCPUs (AMD EPYC).", "rev-vdW-DF2 states of a free atom in the DFT code (1 atoms): 86 s on 8 vCPUs (AMD EPYC).", "rev-vdW-DF2 points that settle a saddle, and its search for lower states, in the DFT code, 4 runs (141 atoms): 76 to 164 s each on one H100.", "rev-vdW-DF2 points that settle a minimum, and its search for lower states, in the DFT code, 4 runs (141 atoms): 46 to 71 s each on one H100.", "rev-vdW-DF2 single points that steer the search in the DFT code, 10 runs (141 atoms): 16 to 19 s each on one H100.", "PBEsol relaxation of a clean slab, 2 runs (140 atoms): 20 to 128 s each on 16 vCPUs (AMD EPYC).", "PBEsol single point of a clean slab, with the search for lower states, in the DFT code (140 atoms): 84 s on 16 vCPUs (AMD EPYC).", "PBEsol states of a free atom in the DFT code (1 atoms): 78 s on 8 vCPUs (AMD EPYC).", "PBEsol points that settle a saddle, and its search for lower states, in the DFT code (141 atoms): 159 s on one H100.", "PBEsol points that settle a minimum, and its search for lower states, in the DFT code, 2 runs (141 atoms): 68 to 80 s each on one H100.", "HSE06+D3(BJ) single point of a clean slab, with the search for lower states, in the DFT code (140 atoms): 36 s on one H200.", "HSE06+D3(BJ) states of a free atom in the DFT code (1 atoms): 126 s on 8 vCPUs (AMD EPYC).", "HSE06+D3(BJ) single point of a clean slab, for its band edges, in the DFT code (140 atoms): 9 s on one H200.", "HSE06+D3(BJ) single points, with the search for lower states, in the DFT code (141 atoms): 61 s on one H100."]}